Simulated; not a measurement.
{"formula": "Au2HfAl", "space_group": "P6_3/mmc", "property": "orbital make-up of the electronic states", "method": {"name": "r²SCAN, with Löwdin's projections of the states", "program": "our DFT code", "known_error": "In our tests on 61 crystals, our DFT code and VASP agreed within 0.05 eV on a centre and 1 point on a share nine times in ten, but another choice of orbitals often changes a share by 10 to 60% of itself, and typically moves a centre by 0.1 eV, or by 0.3 for an early metal's d and 0.7 for a metal's p."}, "notes": ["Our DFT code projects the states on free atoms' orbitals, made orthogonal by Löwdin's method, and our own script averages over energy, so counts and shares are approximate.", "A shell's centre is the mean energy of the middle 80% of its filled states, over all its element's atoms, and its marks are the means around their 10% and 90% points. Its count includes its share of the bonds, so a formally empty shell has one too.", "Energies are from the Fermi level, and states are counted down to −12 eV, or −17 for Hf 5d and Al 3p. A shell may have gaps between its marks, so its centre is a mean and needn't be a level. Weight in a distant band can pull a mark far out, and the centre too.", "Densities of states are of both spins, and are converged to about 5%, except beside narrow peaks and in dips. Those at the Fermi level are averaged over about 0.1 eV, so beside a steep edge they take in its tail.", "The rest of the states lies in shells that aren't named, such as most elements' outer s, or in no orbital, as between the atoms. Most metals' empty p shells aren't projected on, so their neighbours' counts and shares take in part of that weight.", "These states are calculated without spin–orbit coupling, which would split Au 5d and Hf 5d."], "structure": {"cell": {"a": 4.414, "c": 8.628}, "sites": [["Au", "4f", "1/3", "2/3", 0.5893], ["Hf", "2c", "1/3", "2/3", 0.25], ["Al", "2a", 0, 0, 0]], "relaxed_in": "r²SCAN", "starting_structure": "a calculated one from the Alexandria database"}, "values": {"filled_shells": {"Au 5d": {"electrons_per_atom": 9.5, "centre_eV": -5.94, "lower_mark_eV": -7.3, "upper_mark_eV": -4.2}, "Hf 5d": {"electrons_per_atom": 3.1, "centre_eV": -3.0, "lower_mark_eV": -7.3, "upper_mark_eV": -0.3}, "Al 3p": {"electrons_per_atom": 2.7, "centre_eV": -3.79, "lower_mark_eV": -7.9, "upper_mark_eV": -0.6}}, "states_at_the_fermi_level_per_eV_per_atom": 0.44, "mean_states_per_eV_per_atom_in_ranges_from_the_fermi_level": {"−1.5 to 0 eV": 0.4, "−0.3 to 0 eV": 0.47, "0 to 0.3 eV": 0.4, "0 to 1.5 eV": 0.42}, "shares_at_the_fermi_level_percent": {"Hf 5d": 52, "Al 3p": 23, "Au 5d": 15, "the rest": 9}, "states_at_the_fermi_level_per_eV_per_atom_of_its_element": {"Au 5d": 0.13, "Hf 5d": 0.92, "Al 3p": 0.41}}, "ground_state": {"method": "r²SCAN", "program": "our DFT code", "energy_above_hull_meV_per_atom": 54, "magnetic_order": "none"}, "notes_on_the_results": {"notes": ["Within 1.5 eV of the Fermi level the density of states, per eV and atom and averaged over about 0.1 eV, is highest (1.10) at +1.45 eV. Within 1.5 eV of the Fermi level it is lowest (0.16) at +0.60 eV."]}, "run_times": {"this_property": ["Our DFT code, r²SCAN single point with density of states (8 atoms, 324 k-points, 2,312-point k-mesh for the density of states): 51 s on 4 vCPUs (Intel Xeon)."]}}